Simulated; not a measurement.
{"film": "amorphous InGaZnO₄ of low density (5.53 g/cm³)", "defect": "one N in place of an O", "series": "N atoms in place of O in amorphous InGaZnO₄ of low density (5.53 g/cm³), from site to site", "method": "Plane-wave PAW DFT in our DFT code, at the one k-point (¼, ¼, ¼) and at the film's own fixed lattice. r²SCAN found the structures, with the middle of a smooth cutoff at 330 eV in the searches and then at 540 eV. HSE06, DD-PBE0 and HISS are single points at those structures, at 510 eV. DD-PBE0 has 1/ε∞ = 0.292 of exact exchange, by the film's calculated ε∞, and HISS is a double range-separated hybrid. An even number of electrons was relaxed without spin, and then tested for a lower magnetic state in r²SCAN, but not in the hybrids. \"HSE06, relaxed\" is no single point, but has each structure converged again in HSE06. At each charge DFT relaxed starting structures about the site. Where a first round of those gave a form of the wanted sort, with an even number of electrons, a learned potential proposed more. The lowest form of that sort was taken, which needn't be the lowest in the cell. Where hops were searched, it then settled, step by step, into any lower minimum that it reaches with its charge kept, either over less than 0.2 eV or, if that minimum is no hop away, by a way no higher than its lowest hop. The film wasn't annealed about it. At −1 it's the ion N³⁻ at the chosen O's site, or within 2.5 Å of it. At 0 that N has one hole, and at +1 it's bonded to a neighbouring O, wherever the two then lie. A lone N with two holes, or one that is bonded to several O, wasn't searched. A single hole counts as trapped if two atoms have at least 0.45 of its spin in r²SCAN, by Hirshfeld's moments. r²SCAN tends to spread a hole, and to distort the film too little about it. It may find none where a hybrid would, and the hybrids' single points may bind one too weakly. That, or a missed form, would make the correlation energy U too low. A formation energy has the Fermi level at the same method's conduction edge, counts N from ½N₂ and O from ½O₂ at rest, and has Kumagai and Oba's correction for a charge's images. A level (q/q′) is the Fermi level at which those charges' lowest forms tie. Unless they say otherwise, levels are counted from the same method's conduction edge in the perfect cell, with its atoms at rest, so a positive one is in the band. The valence edge is that cell's highest filled level, and a level under it means that the holes would rather be in the band. Two charges' forms may lie at different places, and what is calculated from both then includes the energy of that move. The edges are from a 2×2×2 mesh through Γ. Electrons that spread over more than a quarter of the atoms are the band's, and give no value. Atoms' charges and spins, lengths and harmonic wavenumbers are r²SCAN's, the last with all but the defect's own atoms held. A free energy adds the ideal gases, those atoms' modes and an O₂'s spin states, less the chosen O's three modes for each O of the film that those atoms include or replace, and no other change in the film's vibrations or edges. To see whether the glass itself had relaxed, each of r²SCAN's forms was undone and relaxed, which can miss a gain. A form one hop away wasn't, and may include one. It's the end of a hop that was recorded, and others may end lower. In, Ga and Zn count as bonded to O, F or N within 2.65, 2.35 and 2.5 Å, and to Cl within 0.35 more. Two anions are bonded within 2.1 Å, or 2.3 with Cl. A metal's count of O leaves out an added O₂. Its bond to O is broken or made if it passes that length by 0.15 Å on both sides. Coordinates are in Å from the middle of the defect's anions, or from the O that has most of a lone hole, as are a form's distances to the chosen site and to other forms. The film's change leaves out any atom that is added or taken out, with its bonds.", "film's_making": "The film is modelled by 8 cubic, periodic and stoichiometric cells of 168 atoms, with no surface and no hydrogen of their own. A learned potential cooled each from a melt, at 10 K/ps from 1,900 to 700 K, in a swollen box that it then released, which left it less dense, with wider voids. r²SCAN relaxed the cells to zero pressure, though a cube keeps a shear stress of about 1 GPa, and aged them: it put a vacancy (neutral, and +2) or a proton at each O, or a hydride beside each metal atom, relaxed, undid that and relaxed again, and kept any form that was over 0.04 eV lower with no O–O or metal–metal bond. A wider search can still find lower ones. A sputtered or ALD film isn't made so, and its structure may differ.", "known_errors": "At 30 sites of ten such defects in three compositions, r²SCAN's search was repeated with up to twice the starts and other random shakes. Of their 55 forms, 51 kept their energy within 0.05 eV. The other four differed by 0.3 to 0.5 eV (20 to 35% of r²SCAN's mean gap), two each way, so a search can miss a lower form. In cells four times as large, relaxed again in r²SCAN at the lower cutoff and with no new search, 55 formation energies moved by 0.13 eV, and 39 levels by 0.12 (root mean squares; both about 9% of that gap). Those of charged added O, of two holes and of two trapped electrons moved by up to 0.5. At the same structures, 16 r²SCAN levels differed in VASP by 0.04 eV, and 47 formation energies by 0.08 (root mean squares; 3 and 6% of that gap). From each method's conduction edge, 27 two-electron levels of added O, and of N, F or Cl in an O's place, lay on average 0.60 eV higher in r²SCAN than in the RPA with G₀W₀'s edge, and 0.42 higher in HSE06 (20 and 14% of G₀W₀'s gap). DD-PBE0's and HISS's differed from the RPA's by 2 and 4% of it (root mean squares).", "lab_check": "No energy or level of this defect in an amorphous film was compared with a measurement, so those and their trends with composition are unchecked. In crystals, the enthalpies of making Zn₃N₂, GaN and InN from their metals' oxides and N₂, with O₂ given off, were compared with measured ones, at 298 K and with r²SCAN's harmonic modes. HSE06's were 8% too low (0.39 eV for each N; a root mean square), which misses our bar of 0.2 eV, DD-PBE0's 8%, r²SCAN's 6% and HISS's 3%. HSE06's changes between metals were off by 22% of the measured changes, within our bar of 50%. In crystalline ZnO, the (0/−1) level's depth under the conduction edge was compared with a measured optical threshold. HSE06's was 45% too shallow (0.95 eV), which misses our bar of 0.3 eV, r²SCAN's 72%, DD-PBE0's 30% and HISS's 27%, though a threshold can overstate a level's depth. There HSE06 puts most of the neutral form's hole on N, as is observed. The level's change between oxides is unchecked. HSE06's gap of amorphous InGaZnO₄ is 21% under measured ones, and DD-PBE0's and HISS's are 8 to 9% over.", "cell": {"atoms": "In24 Ga24 Zn24 O96", "side_Å": 13.14, "film's_density_g/cm³": 5.53}, "site": "cell 7, site 136 (InGaZn), an O that was chosen at random, apart from its cell's others", "that_O_in_the_perfect_film": {"its_metals_(and_how_many_O_each_has)": "Ga at 1.86 Å (4 O), Zn at 1.96 Å (4 O), In at 2.11 Å (5 O)", "Bader_charge_e": -1.29, "electron's_potential_energy_over_the_mean_at_O_eV": -0.02, "atoms_within_3.5_Å_of_it_xyz": "O 0.00 0.00 0.00; Ga 1.07 0.96 -1.18; Zn 0.25 0.92 1.72; In -1.91 -0.75 -0.52; O 0.18 2.61 -0.89; O -1.02 -2.66 -0.20; O 0.73 0.17 -2.79; O -1.15 0.14 2.80; O 2.83 0.87 -0.75; O -2.86 1.25 -0.18; O 2.15 0.34 2.32; Zn -1.29 -1.91 2.42; In 0.89 -3.14 -0.74; Zn -1.78 2.82 -0.79; O -2.85 -1.42 1.35"}, "cell's_gap_eV": {"r²SCAN": 1.52, "HSE06": 2.67, "DD-PBE0": 3.78, "HISS": 3.57, "HSE06, relaxed": 2.71}, "calculated_static_permittivity_in_the_correction": 11.0, "charges": [{"charge": "+1", "starting_structures": "33", "it_is": "N bonded to an O", "bonds": ["O–N at 1.473 Å"], "its_anions": [{"atom": "O", "its_metals_(and_how_many_O_each_has)": "In at 2.08 Å (4 O), Zn at 2.37 Å (5 O)", "Bader_charge_e": -0.84}, {"atom": "N", "its_metals_(and_how_many_O_each_has)": "Ga at 1.95 Å (3 O), Zn at 2.07 Å (3 O), In at 2.14 Å (3 O)", "Bader_charge_e": -0.84}], "from_the_chosen_site_Å": 0.9, "film's_change": {"furthest_move": "O by 1.81 Å", "move_over_0.5_Å": "1 O", "bonds_broken": "2 In–O"}, "atoms_within_3.5_Å_xyz": "O 0.17 -0.67 0.26; N -0.17 0.67 -0.26; Zn 0.14 1.79 1.45; In -2.15 0.37 -1.01; Ga 1.03 1.72 -1.37; In 1.05 -2.16 -0.89; Zn -1.25 -0.98 2.14; O -2.77 -0.57 0.89; O -1.22 1.03 2.59; O 2.05 1.23 2.08; O 0.50 -1.44 2.91; O 0.75 1.06 -3.05; O 2.79 1.69 -0.94; O 0.06 3.33 -0.97", "its_own_atoms'_wavenumbers_cm⁻¹": [849, 628, 511, 422, 318, 195], "highest_filled_Kohn–Sham_level,_where_it's_over_the_valence_edge_and_lies_at_the_defect,_from_the_conduction_edge_eV": {"DD-PBE0": -3.62, "HISS": -3.38, "HSE06, relaxed": -2.55}, "formation_energy_eV": {"r²SCAN": 5.22, "HSE06": 5.38, "DD-PBE0": 5.91, "HISS": 6.06, "HSE06, relaxed": 5.39}, "of_which_the_images'_correction_in_r²SCAN_eV": 0.13, "to_add_for_a_free_energy_eV": {"against": "1 bar of N₂ and 0.2 bar of O₂"}}, {"charge": "0", "starting_structures": "7, of which 1 shared their charge with a band, or had no bond to hold it and 1 spread the hole over many atoms", "its_anions": [{"atom": "N", "its_metals_(and_how_many_O_each_has)": "Ga at 1.92 Å (3 O), Zn at 1.96 Å (3 O), In at 2.13 Å (4 O)", "Bader_charge_e": -1.13, "spin": 0.79}], "atoms_with_at_least_0.1_of_the_hole's_spin": [{"atom": "N", "its_metals_(and_how_many_O_each_has)": "Ga at 1.92 Å (3 O), Zn at 1.96 Å (3 O), In at 2.13 Å (4 O)", "Bader_charge_e": -1.13, "spin": 0.79, "is_the_defect's_own_atom": true}], "from_the_chosen_site_Å": 0.25, "film's_change": {"furthest_move": "Zn by 0.65 Å", "move_over_0.5_Å": "1 Zn and 1 O", "bonds_broken": "1 Ga–O and 1 Zn–O", "bonds_made": "1 In–O and 1 Zn–O"}, "atoms_within_3.5_Å_xyz": "N 0.00 0.00 0.00; Ga 1.18 0.85 -1.25; Zn 0.34 0.70 1.79; In -1.85 -0.95 -0.47; O 0.25 2.48 -0.85; O 0.82 -0.05 -2.80; O -0.82 -2.85 0.02; O -2.83 1.08 -0.11; O -1.09 -0.07 2.85; O 2.93 0.78 -0.77; Zn -1.71 2.60 -0.72; O 2.24 0.13 2.39; O 1.14 2.54 2.03; Zn -1.22 -2.15 2.42", "formation_energy_eV": {"r²SCAN": 4.42, "HSE06": 4.48, "DD-PBE0": 4.48, "HISS": 4.5, "HSE06, relaxed": 4.49}}, {"charge": "−1", "starting_structures": "25", "it_is": "a nitride ion", "its_anions": [{"atom": "N", "its_metals_(and_how_many_O_each_has)": "Ga at 1.88 Å (3 O), Zn at 2.02 Å (3 O), In at 2.13 Å (4 O), In at 2.40 Å (4 O)", "Bader_charge_e": -1.51}], "from_the_chosen_site_Å": 0.51, "film's_change": {"furthest_move": "O by 0.52 Å", "move_over_0.5_Å": "1 O", "bonds_made": "1 Zn–O"}, "atoms_within_3.5_Å_xyz": "N 0.00 0.00 0.00; Ga 0.88 1.26 -1.09; Zn 0.12 1.16 1.65; In -2.07 -0.35 -0.38; In 0.62 -2.27 -0.46; O -1.32 -2.40 0.31; O 0.64 0.69 -2.81; O -0.03 2.93 -0.76; O 2.67 1.34 -0.72; O -1.33 0.58 2.80; Zn -1.48 -1.62 2.31; O 2.01 0.79 2.37; O 1.92 -1.89 -2.02; Zn 3.30 0.54 0.92", "its_own_atoms'_wavenumbers_cm⁻¹": [675, 481, 409], "highest_filled_Kohn–Sham_level,_where_it's_over_the_valence_edge_and_lies_at_the_defect,_from_the_conduction_edge_eV": {"HISS": -3.01}, "formation_energy_eV": {"r²SCAN": 3.81, "HSE06": 3.63, "DD-PBE0": 3.24, "HISS": 3.58, "HSE06, relaxed": 3.59}, "of_which_the_images'_correction_in_r²SCAN_eV": 0.13, "to_add_for_a_free_energy_eV": {"against": "1 bar of N₂ and 0.2 bar of O₂", "100 °C": -0.06}}], "between_the_charges'_forms_in_r²SCAN_Å": {"+1 and 0": 1.1, "+1 and −1": 0.5, "0 and −1": 0.8}, "levels_from_the_conduction_edge_eV": {"(+1/−1)": {"r²SCAN": -0.7, "HSE06": -0.87, "DD-PBE0": -1.34, "HISS": -1.24, "HSE06, relaxed": -0.9}, "(+1/0)": {"r²SCAN": -0.8, "HSE06": -0.89, "DD-PBE0": -1.43, "HISS": -1.56, "HSE06, relaxed": -0.89}, "(0/−1)": {"r²SCAN": -0.61, "HSE06": -0.85, "DD-PBE0": -1.25, "HISS": -0.92, "HSE06, relaxed": -0.91}}, "those_levels_over_the_valence_edge_eV": {"(+1/−1)": {"r²SCAN": 0.82, "HSE06": 1.8, "DD-PBE0": 2.44, "HISS": 2.33, "HSE06, relaxed": 1.81}, "(+1/0)": {"r²SCAN": 0.73, "HSE06": 1.78, "DD-PBE0": 2.35, "HISS": 2.01, "HSE06, relaxed": 1.81}, "(0/−1)": {"r²SCAN": 0.91, "HSE06": 1.81, "DD-PBE0": 2.53, "HISS": 2.65, "HSE06, relaxed": 1.8}}, "correlation_energy_U,_the_second_electron's_level_less_the_first's_eV": {"r²SCAN": 0.18, "HSE06": 0.04, "DD-PBE0": 0.18, "HISS": 0.64, "HSE06, relaxed": -0.01}, "stablest_of_these_charges_at_the_conduction_edge,_before_any_hop": {"r²SCAN": "−1", "HSE06": "−1", "DD-PBE0": "−1", "HISS": "−1", "HSE06, relaxed": "−1"}, "those_methods_agree_on_it": true, "formation_energy_of_this_site's_bare_vacancy,_before_any_settling_elsewhere,_by_charge_eV": {"+2": {"r²SCAN": 3.39, "HSE06": 3.77, "DD-PBE0": 4.8, "HISS": 4.97, "HSE06, relaxed": 3.85}, "0": {"r²SCAN": 3.62, "HSE06": 3.62, "DD-PBE0": 3.81, "HISS": 4.34, "HSE06, relaxed": 3.62}}, "energy_of_filling_it_from_½N₂,_with_electrons_at_the_conduction_edge_eV": {"from charge 0 to −1": {"r²SCAN": 0.19, "HSE06": 0.01, "DD-PBE0": -0.57, "HISS": -0.76, "HSE06, relaxed": -0.03}, "from charge +2 to −1": {"r²SCAN": 0.42, "HSE06": -0.14, "DD-PBE0": -1.57, "HISS": -1.39, "HSE06, relaxed": -0.26}}, "note_on_the_runs": "A run of rough relaxations has up to four, with the time of all and the steps of the longest.", "run_times": ["rough r²SCAN relaxations of a search, in our DFT code, 26 runs (168 atoms): 99 to 2,594 s each on 4 vCPUs (AMD EPYC, Intel Xeon).", "relaxations with a learned potential, and not DFT, 2 runs (168 atoms): 6 to 7 s each on one shared H100.", "r²SCAN relaxation and single point, in our DFT code, 6 runs (168 atoms): 178 to 560 s each on 8 vCPUs (AMD EPYC, AMD EPYC 9755).", "single points in HSE06, DD-PBE0, HISS, with the search for lower states, in our DFT code, 3 runs (168 atoms): 43 to 87 s each on one H100.", "HSE06 relaxation and single point, in our DFT code, 3 runs (168 atoms): 27 to 43 s each on one H100.", "r²SCAN force constants by finite differences, in our DFT code, 3 runs (168 atoms): 253 to 719 s each on 8 vCPUs (AMD EPYC, AMD EPYC 9755, Intel Xeon).", "the molecule N₂ in each method, with its modes, in our DFT code (2 atoms): 175 s on 8 vCPUs (AMD EPYC).", "the molecule O₂ in each method, in our DFT code (2 atoms): 229 s on 8 vCPUs (AMD EPYC).", "rough r²SCAN relaxations of a search, in our DFT code (168 atoms): 57 s on 8 vCPUs (AMD EPYC).", "single points in HSE06, DD-PBE0, HISS, with the search for lower states, in our DFT code (168 atoms): 45 s on one H200.", "HSE06 relaxation and single point, in our DFT code (168 atoms): 27 s on one H200.", "single points in r²SCAN, HSE06, DD-PBE0, HISS, with the search for lower states, in our DFT code (168 atoms): 142 s on one H200.", "single points in HSE06, with the search for lower states, in our DFT code (168 atoms): 36 s on one H200."]}